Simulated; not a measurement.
{"formula": "Sr2HfSnO6", "space_group": "P2_1/c", "property": "Seebeck coefficient against doping and temperature", "of": {"carriers": "holes"}, "method": {"name": "Boltzmann equation at a constant relaxation time, on HSE06's bands with spin–orbit coupling, as our own script fitted them to its levels and r²SCAN's", "program": "The DFT code and BoltzTraP2 26.3.1", "known_error": "In our only tests with gaps over 1 eV in r²SCAN, on three oxides and TiCoSb, whose gaps reach 2.2 eV, it fell short of all 14 measured coefficients, typically by a third. Our checks add no k-points between the lines that a note describes, so a value can occasionally be off by several times what they show, above all where many bands cross near an edge, as in a supercell."}, "notes": ["Each mass is that of one parabolic band with as many holes and the same conductivity or Seebeck coefficient.", "The values without an axis are for grains of all orientations side by side. In so low a symmetry the axes are the conductivity's principal ones, which are found anew at each doping and temperature.", "While one sign of carrier conducts, the coefficient depends on how the relaxation time changes with energy, and not on its length. The second set of values has scattering in proportion to the density of states, which in doped crystals missed measurements by more, nearly always falling short, and sometimes had the wrong sign.", "Doping only moves the Fermi level in the static crystal's bands, which is crude at 10²¹ per cm³. Phonon drag and polarons are left out, and whether the crystal can be so doped or so heated isn't calculated.", "The remaining notes are on the crystal's structure and ground state.", "The gap in r²SCAN is typically 20 to 30% too narrow, by our tests."], "caution": "Some of these results are doubtful; see the notes after them.", "values": {"net_doping_per_cm3": [1e+18, 1e+19, 1e+20, 1e+21], "seebeck_coefficient_microvolt_per_K": {"300 K": [756, 558, 361, 174], "600 K": [841, 643, 445, 250], "900 K": [889, 691, 493, 296]}, "seebeck_coefficient_with_scattering_by_density_of_states_microvolt_per_K": {"300 K": [701, 503, 306, 119], "600 K": [794, 595, 398, 205], "900 K": [853, 655, 457, 263]}, "seebeck_coefficient_by_axis_microvolt_per_K": {"best conducting": {"300 K": [745, 547, 350, 162], "600 K": [855, 656, 458, 263], "900 K": [898, 700, 502, 304]}, "second": {"300 K": [757, 559, 361, 173], "600 K": [834, 636, 438, 244], "900 K": [null, null, null, null]}, "third": {"300 K": [769, 570, 373, 187], "600 K": [835, 636, 438, 243], "900 K": [882, 683, 485, 289]}}, "conductivity_over_relaxation_time_1e18_per_ohm_m_s": {"300 K": [0.0093, 0.093, 0.92, 8.4], "600 K": [0.0064, 0.064, 0.64, 6.1], "900 K": [0.0051, 0.051, 0.51, 4.9]}, "conductivity_over_relaxation_time_by_axis_1e18_per_ohm_m_s": {"best conducting": {"300 K": [0.01, 0.1, 1.0, 8.7], "600 K": [0.0066, 0.066, 0.66, 6.4], "900 K": [0.0056, 0.055, 0.55, 5.4]}, "second": {"300 K": [0.0093, 0.093, 0.92, 8.4], "600 K": [0.0064, 0.064, 0.64, 6.0], "900 K": [null, null, null, null]}, "third": {"300 K": [0.0086, 0.086, 0.85, 8.0], "600 K": [0.0063, 0.063, 0.62, 5.9], "900 K": [0.0048, 0.048, 0.48, 4.6]}}, "fermi_level_below_the_valence_band_top_eV": {"300 K": [-0.17, -0.11, -0.05, 0.02], "600 K": [-0.4, -0.28, -0.16, -0.03], "900 K": [-0.65, -0.47, -0.29, -0.1]}, "conductivity_mass_in_electron_masses": {"300 K": [3.0, 3.0, 3.1, 3.4], "600 K": [4.4, 4.4, 4.4, 4.7], "900 K": [5.5, 5.5, 5.5, 5.7]}, "seebeck_mass_in_electron_masses": {"300 K": [7.7, 7.7, 7.7, 7.6], "600 K": [7.4, 7.4, 7.4, 7.3], "900 K": [7.1, 7.1, 7.1, 7.1]}, "highest_power_factor_over_relaxation_time_1e10_W_per_m_K2_s": {"300 K": 25, "600 K": 38, "900 K": 43}, "doping_at_that_power_factor_per_cm3": {"300 K": 1e+21, "600 K": 1e+21, "900 K": 1e+21}, "seebeck_coefficient_at_that_power_factor_microvolt_per_K": {"300 K": 174, "600 K": 250, "900 K": 296}, "gap_of_these_bands_eV": 5.96}, "structure": {"cell": {"a": 5.745, "b": 5.762, "c": 9.949, "beta": 125.24}, "sites": [["Sr", "4e", 0.2556, 0.0246, 0.7504], ["Hf", "2a", 0, 0, 0], ["Sn", "2d", 0.5, 0, 0.5], ["O", "4e", 0.1854, 0.0128, 0.2508], ["O", "4e", 0.2549, 0.7189, 0.0346], ["O", "4e", 0.3156, 0.2202, 0.0341]], "relaxed_in": "r²SCAN", "starting_structure": "a calculated one from the Alexandria database"}, "ground_state": {"method": "r²SCAN", "program": "dft", "energy_above_hull_meV_per_atom": 0, "magnetic_order": "none"}, "notes_on_the_results": {"notes": ["The bands are r²SCAN's, corrected by a fit to HSE06's own levels at 38 k-points. Near the edges the fit misses a point that is left out of it by about 4 meV, on average.", "The bands have a gap of 5.96 eV, against a gap of 5.00 eV in r²SCAN with spin–orbit coupling.", "Within 0.3 eV of their top, the valence bands have maxima at the zone-boundary point k = (0.5, 0.5, −0.5) (one valley, shared by 2 bands), at the zone-boundary point k = (0, 0, 0.5) (one valley, shared by 2 bands, 0.01 eV lower), at the zone-boundary point k = (0.5, 0, 0) (one valley, 0.06 eV lower), at the zone-boundary point k = (0.5, 0, 0) (one valley, 0.10 eV lower) and further off at other points. Here k is in the reciprocal axes of the conventional cell. Valleys with a barrier of under 15 meV between them count as one. Where two bands cross, the interpolation can make the crossing look like a valley.", "The sums count the calculated bands' states within 1.2 eV of the band edges, with BoltzTraP2's limit on the Fermi function's argument (fd._FD_XMAX) set to 60. For the second set, our script finds the mean squared velocity at each energy in bins of 0.005 meV, on up to eight randomly shifted k-meshes.", "BoltzTraP2 interpolated the bands from 789 k-points that symmetry leaves distinct, and misses further points near the edges by about 1 meV. The crystal's lattice planes lie up to 8.1 Å apart, so each k-point near a band edge was put on a line of 12 across the zone, at right angles to those planes. As a check, the sums were repeated with lines of half as many, and with a Fourier series that is smoother from one line to the next, each time with other random shifts. That changes the given tables of Seebeck coefficients and conductivities by 4% or less, with a coefficient's size taken as at least 86 μV/K and at most 500. Any that it changes by over 5%, or doesn't give, is null, as is an axis's coefficient wherever its conductivity is. So is any mass or power factor that rests on one, or itself changes by over 10%, or whose best doping isn't settled.", "The highest power factor is sought among the dopings of 10¹⁷ to 10²¹ per cm³ that give the coefficient the carriers' own sign, and leave the Fermi level within 0.5 eV of the gap. At 300, 600 and 900 K it is still rising at one of those limits.", "The remaining notes are on the crystal's structure and ground state.", "Learned potentials relaxed some other structures of this formula and put them higher, and DFT didn't calculate them, so one may still be lower."]}, "run_times": {"this_property": ["r²SCAN+SOC single point with band energies, 8 runs (20 atoms, 36 k-points): from 13 s (bands at 8 k-points) to 89 s (bands at 72 k-points) on 16 vCPUs, summing to 4.8 min.", "Gaussian-process model of a hybrid's correction to the bands, 3 runs: 2 to 3 s each on 4 vCPUs (AMD EPYC), summing to 8 s.", "HSE06+SOC single point with band energies, 4 runs (20 atoms, 18 k-points, light settings): from 64 s (bands at 6 k-points) to 4.6 min (bands at 9 k-points) on 32 vCPUs, summing to 8.6 min.", "r²SCAN+SOC single point with band energies, 7 runs (20 atoms, 36 k-points): from 46 s (bands at 74 k-points) to 3.0 min (bands at 73 k-points) on 16 vCPUs (Intel Xeon), summing to 15 min.", "BoltzTraP2, band interpolation and Boltzmann transport, 3 runs (20 atoms, 18 bands): from 36 s (492 irreducible k-points) to 40 s (789 irreducible k-points) on 4 vCPUs (AMD EPYC), summing to 1.9 min.", "BoltzTraP2, band interpolation and search for valleys (20 atoms, 18 bands, 279 irreducible k-points): 5 s on 4 vCPUs (AMD EPYC).", "Together these used 10 vCPU-hours."]}}